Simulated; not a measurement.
{"material": "amorphous Hf₀.₆Ge₀.₄O₂ on 4H-SiC", "family": "amorphous insulators on GaN and silicon carbide", "design": {"channel": "4H-SiC", "host": "Hf", "guest": "Ge", "share": 0.4, "nitrogen": 0}, "what": "one periodic stack of amorphous Hf₀.₆Ge₀.₄O₂ and 4H-SiC(0001), with two interfaces", "formula": "Hf20C120Ge13H24O78Si120", "method": "Quenched from the melt with the learned potential PET-MAD, and partly relaxed in r²SCAN with the channel's inner planes held. The barriers use this stack's line-up, HSE06 edges for the channel, and dielectric-dependent PBE0 edges for the vibrating glass. The channel is two mirrored halves, whose backs are capped with hydrogen and face each other across a gap.", "check_against_measurements": {"summary": "Barriers for holes were compared with 18 photoemission values from three groups, mostly of simple oxides on GaN. A change of insulator within one group's values was 0.63 eV off, against 1.03 eV for predicting no change, but among the metal oxides alone it was hardly better than predicting no change. Barriers for electrons failed the same check (1.6 eV off, no better than no change), and oxynitrides, the interface's own dipole and the other properties are unchecked.", "properties": {"barrier for holes": {"bar": "missed, with an error in a change of 0.63 eV, where 0.5 was allowed and predicting no change gives 1.03", "least_change_taken_as_resolved": "0.65 eV"}}, "failed": {"barrier for electrons": "an error in a change of 1.63 eV, against a bar of 0.50 and 1.60 for predicting no change"}}, "known_limit": "Against 12 measured cases on GaN and SiC, ten of this method's conduction edges were within about 0.8 eV, as often high as low. MgO's was about 3 eV too low, and that of an oxide of Al and Ti 1.5 eV too high. So a change in the barrier for electrons between insulators was no better than predicting none.", "caveats": ["By our own rule, a cell is partly crystallised if its cations' strongest Bragg peak is over half a perfect crystal's. Glassy ones have 0.15 to 0.4 of it, and some lie between.", "The hybrid's gaps of these glasses can miss those of real films by about 2 eV either way. Silica's is 9.9 eV against a measured 8.9 (Afanas'ev and Stesmans, 2000), and MgO's barriers on GaN are 2.3 eV for holes and 0.1 for electrons, against a measured 1.2 and 2.8 (Supardan and colleagues, 2019)."], "against_photoemission": "This very pair wasn't compared. In the check's HfO₂ on 4H-SiC, the insulator's conduction edge over the channel's valence edge is 0.23 eV above one group's measured value, and the barrier for holes is 0.57 eV above one group's measured value. This design may miss by another amount.", "quench_ps": 13.8, "partly_crystallised": false, "strongest_bragg_peak_of_the_cations": 0.241, "barriers_ev": {"electrons": 0.295, "holes": 2.809}, "r2scan_gap_at_one_k_point_ev": 2.635, "largest_force_left_ev_angstrom": 0.066, "structure_from_learned_potential": {"lattice_angstrom": [[9.228, 5.328, 0.0], [-9.228, 5.328, 0.0], [0.0, 0.0, 45.234]], "sites_fractional": [["Si", 0.0008, 0.505, 0.6051], ["Si", 0.1677, 0.8364, 0.6048], ["Si", 0.993, 0.9981, 0.6064], ["Si", 0.1628, 0.3327, 0.6075], ["Si", 0.3339, 0.6657, 0.607], ["Si", 0.3356, 0.1704, 0.6072], ["Si", 0.4986, 0.5011, 0.6049], ["Si", 0.6642, 0.8322, 0.6053], ["Si", 0.5034, 0.0027, 0.6074], ["Si", 0.6665, 0.3357, 0.6052], ["Si", 0.8352, 0.6719, 0.6061], ["Si", 0.8293, 0.1686, 0.6059], ["C", 0.1687, 0.6681, 0.592], ["C", 0.3365, 0.0042, 0.5931], ["C", 0.165, 0.1662, 0.594], ["C", 0.3307, 0.4981, 0.5924], ["C", 0.4985, 0.8336, 0.5925], ["C", 0.4996, 0.3353, 0.5916], ["C", 0.6663, 0.6668, 0.5918], ["C", 0.8291, 0.0013, 0.5919], ["C", 0.6655, 0.1692, 0.5917], ["C", 0.8336, 0.5034, 0.5923], ["C", 0.9998, 0.8361, 0.5913], ["C", 0.9985, 0.3352, 0.5924], ["Si", 0.1672, 0.6666, 0.5503], ["Si", 0.3343, 0.0013, 0.5508], ["Si", 0.1665, 0.1665, 0.5511], ["Si", 0.3325, 0.4994, 0.5505], ["Si", 0.4995, 0.8334, 0.5506], ["Si", 0.4996, 0.3334, 0.55], ["Si", 0.6667, 0.6666, 0.5501], ["Si", 0.8324, 0.0002, 0.5503], ["Si", 0.6663, 0.1668, 0.5502], ["Si", 0.8334, 0.5007, 0.5502], ["Si", 0.9998, 0.8339, 0.5501], ["Si", 0.9998, 0.3337, 0.5505], ["C", 0.1667, 0.5, 0.5364], ["C", 0.3333, 0.8333, 0.5364], ["C", 0.1667, 1.0, 0.5364], ["C", 0.3333, 0.3333, 0.5364], ["C", 0.5, 0.6667, 0.5364], ["C", 0.5, 0.1667, 0.5364], ["C", 0.6667, 0.5, 0.5364], ["C", 0.8333, 0.8333, 0.5364], ["C", 0.6667, 1.0, 0.5364], ["C", 0.8333, 0.3333, 0.5364], ["C", 0.0, 0.6667, 0.5364], ["C", 0.0, 0.1667, 0.5364], ["Si", 0.1667, 0.5, 0.4945], ["Si", 0.3333, 0.8333, 0.4945], ["Si", 0.1667, 1.0, 0.4945], ["Si", 0.3333, 0.3333, 0.4945], ["Si", 0.5, 0.6667, 0.4945], ["Si", 0.5, 0.1667, 0.4945], ["Si", 0.6667, 0.5, 0.4945], ["Si", 0.8333, 0.8333, 0.4945], ["Si", 0.6667, 1.0, 0.4945], ["Si", 0.8333, 0.3333, 0.4945], ["Si", 0.0, 0.6667, 0.4945], ["Si", 0.0, 0.1667, 0.4945], ["C", 0.1667, 0.6667, 0.4806], ["C", 0.3333, 0.0, 0.4806], ["C", 0.1667, 0.1667, 0.4806], ["C", 0.3333, 0.5, 0.4806], ["C", 0.5, 0.8333, 0.4806], ["C", 0.5, 0.3333, 0.4806], ["C", 0.6667, 0.6667, 0.4806], ["C", 0.8333, 0.0, 0.4806], ["C", 0.6667, 0.1667, 0.4806], ["C", 0.8333, 0.5, 0.4806], ["C", 0.0, 0.8333, 0.4806], ["C", 0.0, 0.3333, 0.4806], ["Si", 0.1667, 0.6667, 0.4388], ["Si", 0.3333, 0.0, 0.4388], ["Si", 0.1667, 0.1667, 0.4388], ["Si", 0.3333, 0.5, 0.4388], ["Si", 0.5, 0.8333, 0.4388], ["Si", 0.5, 0.3333, 0.4388], ["Si", 0.6667, 0.6667, 0.4388], ["Si", 0.8333, 0.0, 0.4388], ["Si", 0.6667, 0.1667, 0.4388], ["Si", 0.8333, 0.5, 0.4388], ["Si", 0.0, 0.8333, 0.4388], ["Si", 0.0, 0.3333, 0.4388], ["C", 1.0, 0.5, 0.425], ["C", 0.1667, 0.8333, 0.425], ["C", 0.0, 0.0, 0.425], ["C", 0.1667, 0.3333, 0.425], ["C", 0.3333, 0.6667, 0.425], ["C", 0.3333, 0.1667, 0.425], ["C", 0.5, 0.5, 0.425], ["C", 0.6667, 0.8333, 0.425], ["C", 0.5, 1.0, 0.425], ["C", 0.6667, 0.3333, 0.425], ["C", 0.8333, 0.6667, 0.425], ["C", 0.8333, 0.1667, 0.425], ["Si", 1.0, 0.5, 0.3832], ["Si", 0.1667, 0.8333, 0.3832], ["Si", 0.0, 0.0, 0.3832], ["Si", 0.1667, 0.3333, 0.3832], ["Si", 0.3333, 0.6667, 0.3832], ["Si", 0.3333, 0.1667, 0.3832], ["Si", 0.5, 0.5, 0.3832], ["Si", 0.6667, 0.8333, 0.3832], ["Si", 0.5, 1.0, 0.3832], ["Si", 0.6667, 0.3333, 0.3832], ["Si", 0.8333, 0.6667, 0.3832], ["Si", 0.8333, 0.1667, 0.3832], ["C", 0.1667, 0.6667, 0.3692], ["C", 0.3333, 0.0, 0.3692], ["C", 0.1667, 0.1667, 0.3692], ["C", 0.3333, 0.5, 0.3692], ["C", 0.5, 0.8333, 0.3692], ["C", 0.5, 0.3333, 0.3692], ["C", 0.6667, 0.6667, 0.3692], ["C", 0.8333, 0.0, 0.3692], ["C", 0.6667, 0.1667, 0.3692], ["C", 0.8333, 0.5, 0.3692], ["C", 0.0, 0.8333, 0.3692], ["C", 0.0, 0.3333, 0.3692], ["H", 0.1667, 0.6667, 0.3456], ["H", 0.3333, 0.0, 0.3456], ["H", 0.1667, 0.1667, 0.3456], ["H", 0.3333, 0.5, 0.3456], ["H", 0.5, 0.8333, 0.3456], ["H", 0.5, 0.3333, 0.3456], ["H", 0.6667, 0.6667, 0.3456], ["H", 0.8333, 0.0, 0.3456], ["H", 0.6667, 0.1667, 0.3456], ["H", 0.8333, 0.5, 0.3456], ["H", 0.0, 0.8333, 0.3456], ["H", 0.0, 0.3333, 0.3456], ["Si", 0.999, 0.5, 0.9988], ["Si", 0.1735, 0.8326, 0.9973], ["Si", 0.005, 0.0058, 0.9992], ["Si", 0.1739, 0.3429, 0.0007], ["Si", 0.3391, 0.6697, 0.0016], ["Si", 0.3342, 0.17, 0.9989], ["Si", 0.5039, 0.5044, 0.0007], ["Si", 0.6691, 0.8387, 0.9999], ["Si", 0.5032, 0.0055, 0.0004], ["Si", 0.6689, 0.3302, 0.0004], ["Si", 0.8332, 0.6632, 0.9986], ["Si", 0.8385, 0.1669, 0.0006], ["C", 0.1677, 0.6663, 0.013], ["C", 0.3342, 0.002, 0.0129], ["C", 0.17, 0.1716, 0.014], ["C", 0.3385, 0.504, 0.0155], ["C", 0.5039, 0.8392, 0.0143], ["C", 0.503, 0.3345, 0.0131], ["C", 0.6712, 0.672, 0.0133], ["C", 0.8367, 0.0006, 0.0141], ["C", 0.6708, 0.1671, 0.0144], ["C", 0.8334, 0.4989, 0.0141], ["C", 0.004, 0.834, 0.011], ["C", 0.0025, 0.3359, 0.0134], ["Si", 0.1663, 0.6666, 0.0551], ["Si", 0.3328, 1.0, 0.0551], ["Si", 0.1673, 0.1675, 0.0555], ["Si", 0.334, 0.5004, 0.0563], ["Si", 0.5009, 0.8346, 0.0558], ["Si", 0.5003, 0.3333, 0.0553], ["Si", 0.6678, 0.6679, 0.0553], ["Si", 0.8339, 0.9999, 0.0557], ["Si", 0.6674, 0.1667, 0.0559], ["Si", 0.8333, 0.4997, 0.0555], ["Si", 0.0009, 0.8333, 0.0544], ["Si", 0.0004, 0.334, 0.0554], ["C", 0.1667, 0.5, 0.0695], ["C", 0.3333, 0.8333, 0.0695], ["C", 0.1667, 1.0, 0.0695], ["C", 0.3333, 0.3333, 0.0695], ["C", 0.5, 0.6667, 0.0695], ["C", 0.5, 0.1667, 0.0695], ["C", 0.6667, 0.5, 0.0695], ["C", 0.8333, 0.8333, 0.0695], ["C", 0.6667, 1.0, 0.0695], ["C", 0.8333, 0.3333, 0.0695], ["C", 0.0, 0.6667, 0.0695], ["C", 0.0, 0.1667, 0.0695], ["Si", 0.1667, 0.5, 0.1113], ["Si", 0.3333, 0.8333, 0.1113], ["Si", 0.1667, 1.0, 0.1113], ["Si", 0.3333, 0.3333, 0.1113], ["Si", 0.5, 0.6667, 0.1113], ["Si", 0.5, 0.1667, 0.1113], ["Si", 0.6667, 0.5, 0.1113], ["Si", 0.8333, 0.8333, 0.1113], ["Si", 0.6667, 1.0, 0.1113], ["Si", 0.8333, 0.3333, 0.1113], ["Si", 0.0, 0.6667, 0.1113], ["Si", 0.0, 0.1667, 0.1113], ["C", 0.1667, 0.6667, 0.1253], ["C", 0.3333, 0.0, 0.1253], ["C", 0.1667, 0.1667, 0.1253], ["C", 0.3333, 0.5, 0.1253], ["C", 0.5, 0.8333, 0.1253], ["C", 0.5, 0.3333, 0.1253], ["C", 0.6667, 0.6667, 0.1253], ["C", 0.8333, 0.0, 0.1253], ["C", 0.6667, 0.1667, 0.1253], ["C", 0.8333, 0.5, 0.1253], ["C", 0.0, 0.8333, 0.1253], ["C", 0.0, 0.3333, 0.1253], ["Si", 0.1667, 0.6667, 0.167], ["Si", 0.3333, 0.0, 0.167], ["Si", 0.1667, 0.1667, 0.167], ["Si", 0.3333, 0.5, 0.167], ["Si", 0.5, 0.8333, 0.167], ["Si", 0.5, 0.3333, 0.167], ["Si", 0.6667, 0.6667, 0.167], ["Si", 0.8333, 0.0, 0.167], ["Si", 0.6667, 0.1667, 0.167], ["Si", 0.8333, 0.5, 0.167], ["Si", 0.0, 0.8333, 0.167], ["Si", 0.0, 0.3333, 0.167], ["C", 1.0, 0.5, 0.1808], ["C", 0.1667, 0.8333, 0.1808], ["C", 0.0, 0.0, 0.1808], ["C", 0.1667, 0.3333, 0.1808], ["C", 0.3333, 0.6667, 0.1808], ["C", 0.3333, 0.1667, 0.1808], ["C", 0.5, 0.5, 0.1808], ["C", 0.6667, 0.8333, 0.1808], ["C", 0.5, 1.0, 0.1808], ["C", 0.6667, 0.3333, 0.1808], ["C", 0.8333, 0.6667, 0.1808], ["C", 0.8333, 0.1667, 0.1808], ["Si", 1.0, 0.5, 0.2226], ["Si", 0.1667, 0.8333, 0.2226], ["Si", 0.0, 0.0, 0.2226], ["Si", 0.1667, 0.3333, 0.2226], ["Si", 0.3333, 0.6667, 0.2226], ["Si", 0.3333, 0.1667, 0.2226], ["Si", 0.5, 0.5, 0.2226], ["Si", 0.6667, 0.8333, 0.2226], ["Si", 0.5, 1.0, 0.2226], ["Si", 0.6667, 0.3333, 0.2226], ["Si", 0.8333, 0.6667, 0.2226], ["Si", 0.8333, 0.1667, 0.2226], ["C", 0.1667, 0.6667, 0.2366], ["C", 0.3333, 0.0, 0.2366], ["C", 0.1667, 0.1667, 0.2366], ["C", 0.3333, 0.5, 0.2366], ["C", 0.5, 0.8333, 0.2366], ["C", 0.5, 0.3333, 0.2366], ["C", 0.6667, 0.6667, 0.2366], ["C", 0.8333, 0.0, 0.2366], ["C", 0.6667, 0.1667, 0.2366], ["C", 0.8333, 0.5, 0.2366], ["C", 0.0, 0.8333, 0.2366], ["C", 0.0, 0.3333, 0.2366], ["H", 0.1667, 0.6667, 0.2602], ["H", 0.3333, 0.0, 0.2602], ["H", 0.1667, 0.1667, 0.2602], ["H", 0.3333, 0.5, 0.2602], ["H", 0.5, 0.8333, 0.2602], ["H", 0.5, 0.3333, 0.2602], ["H", 0.6667, 0.6667, 0.2602], ["H", 0.8333, 0.0, 0.2602], ["H", 0.6667, 0.1667, 0.2602], ["H", 0.8333, 0.5, 0.2602], ["H", 0.0, 0.8333, 0.2602], ["H", 0.0, 0.3333, 0.2602], ["O", 0.3123, 0.4999, 0.8692], ["Hf", 0.2272, 0.0149, 0.8749], ["O", 0.8253, 0.1819, 0.6421], ["O", 0.1443, 0.6077, 0.8547], ["Hf", 0.7236, 0.571, 0.7165], ["O", 0.8231, 0.0065, 0.8403], ["O", 0.672, 0.313, 0.9635], ["O", 0.9597, 0.0294, 0.7341], ["O", 0.7514, 0.4171, 0.7489], ["O", 0.1058, 0.0828, 0.8487], ["O", 0.5812, 0.6548, 0.9073], ["Hf", 0.9209, 0.2486, 0.8138], ["O", 0.6262, 0.5354, 0.858], ["O", 0.8292, 0.6351, 0.9051], ["O", 0.3575, 0.1942, 0.6438], ["Hf", 0.3747, 0.4987, 0.7583], ["O", 0.8471, 0.6875, 0.6422], ["O", 0.385, 0.0084, 0.914], ["O", 0.498, 0.4952, 0.6423], ["Hf", 0.3407, 0.6358, 0.8371], ["O", 0.7799, 0.984, 0.6866], ["O", 0.8873, 0.8286, 0.8682], ["O", 0.044, 0.8322, 0.7893], ["Ge", 0.7469, 0.0107, 0.9405], ["O", 0.0965, 0.4813, 0.7015], ["O", 0.2057, 0.0288, 0.729], ["Ge", 0.8251, 0.87, 0.6671], ["Ge", 0.6509, 0.9732, 0.8279], ["O", 0.6741, 0.091, 0.9172], ["O", 0.4535, 0.1836, 0.7636], ["Hf", 0.6344, 0.0457, 0.6806], ["O", 0.2866, 0.7583, 0.8044], ["Ge", 0.5925, 0.3594, 0.7691], ["Hf", 0.069, 0.6594, 0.7951], ["O", 0.1725, 0.7783, 0.6992], ["Ge", 0.265, 0.817, 0.9269], ["O", 0.187, 0.8253, 0.9607], ["O", 0.2093, 0.3063, 0.7538], ["O", 0.2808, 0.6646, 0.9142], ["Hf", 0.9934, 0.6703, 0.8712], ["O", 0.3577, 0.6768, 0.9663], ["Hf", 0.9241, 0.4087, 0.7306], ["O", 0.9799, 0.4945, 0.9628], ["Hf", 0.8253, 0.4864, 0.9365], ["O", 0.3684, 0.5407, 0.8015], ["O", 0.1203, 0.8548, 0.8447], ["Hf", 0.9717, 0.095, 0.8775], ["O", 0.6161, 0.4079, 0.8058], ["O", 0.5062, 0.5193, 0.9652], ["O", 0.8825, 0.739, 0.7395], ["Ge", 0.4232, 0.8367, 0.7773], ["O", 0.9992, 0.5121, 0.6427], ["O", 0.9658, 0.99, 0.6418], ["O", 0.4721, 0.8257, 0.6936], ["Hf", 0.1724, 0.1957, 0.9397], ["Ge", 0.5127, 0.3457, 0.6589], ["Ge", 0.764, 0.7567, 0.8981], ["O", 0.347, 0.3763, 0.9167], ["O", 0.1188, 0.0612, 0.904], ["Hf", 0.4961, 0.3888, 0.8873], ["O", 0.3457, 0.6544, 0.6427], ["O", 0.0141, 0.032, 0.9636], ["O", 0.5088, 0.0166, 0.964], ["Hf", 0.4096, 0.5759, 0.9357], ["O", 0.405, 0.7002, 0.7538], ["O", 0.3979, 0.2073, 0.8672], ["Hf", 0.9683, 0.9065, 0.8203], ["O", 0.5268, 0.0117, 0.6429], ["O", 0.8426, 0.1594, 0.9642], ["O", 0.1432, 0.3312, 0.6436], ["Hf", 0.0185, 0.702, 0.6693], ["O", 0.048, 0.2563, 0.9095], ["O", 0.5117, 0.8302, 0.8471], ["O", 0.5479, 0.3961, 0.695], ["O", 0.9992, 0.4501, 0.805], ["Ge", 0.3825, 0.0615, 0.733], ["O", 0.1916, 0.3636, 0.9647], ["O", 0.8301, 0.254, 0.6983], ["O", 0.6676, 0.8529, 0.9627], ["Ge", 0.5528, 0.1443, 0.9334], ["O", 0.1634, 0.8277, 0.6401], ["Ge", 0.0307, 0.1701, 0.7588], ["O", 0.6869, 0.7007, 0.6891], ["O", 0.6089, 0.3187, 0.913], ["O", 0.5111, 0.1038, 0.7061], ["O", 0.8926, 0.6013, 0.8301], ["O", 0.7113, 0.1601, 0.823], ["Hf", 0.4837, 0.6616, 0.6742], ["O", 0.815, 0.9434, 0.9107], ["O", 0.7574, 0.7447, 0.8109], ["O", 0.3264, 0.1736, 0.9627], ["Hf", 0.2678, 0.6864, 0.718], ["O", 0.6605, 0.8146, 0.6419], ["O", 0.1433, 0.8146, 0.8998], ["Hf", 0.1154, 0.4489, 0.8867], ["O", 0.3686, 0.5524, 0.7099], ["O", 0.9957, 0.1057, 0.7957], ["Ge", 0.7154, 0.5764, 0.8242], ["O", 0.093, 0.6008, 0.7528], ["O", 0.8203, 0.6344, 0.9629], ["Ge", 0.017, 0.9046, 0.7258], ["O", 0.5984, 0.9277, 0.7898], ["O", 0.9738, 0.8594, 0.6874], ["O", 0.9586, 0.4967, 0.8997], ["O", 0.9282, 0.2599, 0.7604], ["O", 0.3501, 0.8951, 0.7492], ["O", 0.8739, 0.5384, 0.6986], ["Hf", 0.9896, 0.3446, 0.6661], ["O", 0.6596, 0.3414, 0.6418], ["O", 0.5574, 0.4917, 0.7521], ["O", 0.0039, 0.2866, 0.8555]]}, "structure_after_r2scan": {"lattice_angstrom": [[9.228, 5.328, 0.0], [-9.228, 5.328, 0.0], [0.0, 0.0, 45.234]], "sites_fractional": [["Si", 0.9982, 0.5007, 0.6052], ["Si", 0.1647, 0.8321, 0.6053], ["Si", 0.9907, 0.9946, 0.6066], ["Si", 0.161, 0.3297, 0.6073], ["Si", 0.332, 0.6624, 0.6069], ["Si", 0.3322, 0.1659, 0.6068], ["Si", 0.4962, 0.4971, 0.6046], ["Si", 0.6612, 0.828, 0.6051], ["Si", 0.501, 0.9988, 0.6073], ["Si", 0.664, 0.3322, 0.6051], ["Si", 0.8328, 0.6688, 0.6059], ["Si", 0.8269, 0.1644, 0.6056], ["C", 0.1664, 0.6647, 0.5923], ["C", 0.3336, 0.9999, 0.5933], ["C", 0.1625, 0.1631, 0.5939], ["C", 0.329, 0.4953, 0.5923], ["C", 0.4964, 0.8307, 0.5925], ["C", 0.4973, 0.3317, 0.5915], ["C", 0.6641, 0.6635, 0.5917], ["C", 0.8271, 0.9977, 0.592], ["C", 0.6634, 0.1661, 0.5917], ["C", 0.8316, 0.5003, 0.5924], ["C", 0.9982, 0.8334, 0.5915], ["C", 0.9965, 0.332, 0.5924], ["Si", 0.1669, 0.6661, 0.5504], ["Si", 0.3337, 0.0003, 0.5508], ["Si", 0.1659, 0.1658, 0.551], ["Si", 0.3322, 0.4988, 0.5504], ["Si", 0.4992, 0.833, 0.5505], ["Si", 0.4993, 0.3328, 0.55], ["Si", 0.6664, 0.6661, 0.55], ["Si", 0.8319, 0.9995, 0.5503], ["Si", 0.6659, 0.1663, 0.5502], ["Si", 0.8332, 0.5003, 0.5503], ["Si", 0.9996, 0.8335, 0.5502], ["Si", 0.9995, 0.3332, 0.5504], ["C", 0.1667, 0.5, 0.5364], ["C", 0.3333, 0.8333, 0.5364], ["C", 0.1667, 1.0, 0.5364], ["C", 0.3333, 0.3333, 0.5364], ["C", 0.5, 0.6667, 0.5364], ["C", 0.5, 0.1667, 0.5364], ["C", 0.6667, 0.5, 0.5364], ["C", 0.8333, 0.8333, 0.5364], ["C", 0.6667, 1.0, 0.5364], ["C", 0.8333, 0.3333, 0.5364], ["C", 0.0, 0.6667, 0.5364], ["C", 0.0, 0.1667, 0.5364], ["Si", 0.1667, 0.5, 0.4945], ["Si", 0.3333, 0.8333, 0.4945], ["Si", 0.1667, 1.0, 0.4945], ["Si", 0.3333, 0.3333, 0.4945], ["Si", 0.5, 0.6667, 0.4945], ["Si", 0.5, 0.1667, 0.4945], ["Si", 0.6667, 0.5, 0.4945], ["Si", 0.8333, 0.8333, 0.4945], ["Si", 0.6667, 1.0, 0.4945], ["Si", 0.8333, 0.3333, 0.4945], ["Si", 0.0, 0.6667, 0.4945], ["Si", 0.0, 0.1667, 0.4945], ["C", 0.1667, 0.6667, 0.4806], ["C", 0.3333, 0.0, 0.4806], ["C", 0.1667, 0.1667, 0.4806], ["C", 0.3333, 0.5, 0.4806], ["C", 0.5, 0.8333, 0.4806], ["C", 0.5, 0.3333, 0.4806], ["C", 0.6667, 0.6667, 0.4806], ["C", 0.8333, 0.0, 0.4806], ["C", 0.6667, 0.1667, 0.4806], ["C", 0.8333, 0.5, 0.4806], ["C", 0.0, 0.8333, 0.4806], ["C", 0.0, 0.3333, 0.4806], ["Si", 0.1667, 0.6667, 0.4388], ["Si", 0.3333, 0.0, 0.4388], ["Si", 0.1667, 0.1667, 0.4388], ["Si", 0.3333, 0.5, 0.4388], ["Si", 0.5, 0.8333, 0.4388], ["Si", 0.5, 0.3333, 0.4388], ["Si", 0.6667, 0.6667, 0.4388], ["Si", 0.8333, 0.0, 0.4388], ["Si", 0.6667, 0.1667, 0.4388], ["Si", 0.8333, 0.5, 0.4388], ["Si", 0.0, 0.8333, 0.4388], ["Si", 0.0, 0.3333, 0.4388], ["C", 1.0, 0.5, 0.425], ["C", 0.1667, 0.8333, 0.425], ["C", 0.0, 0.0, 0.425], ["C", 0.1667, 0.3333, 0.425], ["C", 0.3333, 0.6667, 0.425], ["C", 0.3333, 0.1667, 0.425], ["C", 0.5, 0.5, 0.425], ["C", 0.6667, 0.8333, 0.425], ["C", 0.5, 1.0, 0.425], ["C", 0.6667, 0.3333, 0.425], ["C", 0.8333, 0.6667, 0.425], ["C", 0.8333, 0.1667, 0.425], ["Si", 1.0, 0.5, 0.3832], ["Si", 0.1667, 0.8333, 0.3832], ["Si", 0.0, 0.0, 0.3832], ["Si", 0.1667, 0.3333, 0.3832], ["Si", 0.3333, 0.6667, 0.3832], ["Si", 0.3333, 0.1667, 0.3832], ["Si", 0.5, 0.5, 0.3832], ["Si", 0.6667, 0.8333, 0.3832], ["Si", 0.5, 1.0, 0.3832], ["Si", 0.6667, 0.3333, 0.3832], ["Si", 0.8333, 0.6667, 0.3832], ["Si", 0.8333, 0.1667, 0.3832], ["C", 0.1667, 0.6667, 0.3692], ["C", 0.3333, 0.0, 0.3692], ["C", 0.1667, 0.1667, 0.3692], ["C", 0.3333, 0.5, 0.3692], ["C", 0.5, 0.8333, 0.3692], ["C", 0.5, 0.3333, 0.3692], ["C", 0.6667, 0.6667, 0.3692], ["C", 0.8333, 0.0, 0.3692], ["C", 0.6667, 0.1667, 0.3692], ["C", 0.8333, 0.5, 0.3692], ["C", 0.0, 0.8333, 0.3692], ["C", 0.0, 0.3333, 0.3692], ["H", 0.1667, 0.6667, 0.3456], ["H", 0.3333, 0.0, 0.3456], ["H", 0.1667, 0.1667, 0.3456], ["H", 0.3333, 0.5, 0.3456], ["H", 0.5, 0.8333, 0.3456], ["H", 0.5, 0.3333, 0.3456], ["H", 0.6667, 0.6667, 0.3456], ["H", 0.8333, 0.0, 0.3456], ["H", 0.6667, 0.1667, 0.3456], ["H", 0.8333, 0.5, 0.3456], ["H", 0.0, 0.8333, 0.3456], ["H", 0.0, 0.3333, 0.3456], ["Si", 0.0012, 0.5009, 0.9995], ["Si", 0.1712, 0.8306, 0.9981], ["Si", 0.002, 0.0038, 0.9997], ["Si", 0.1737, 0.3406, 0.9998], ["Si", 0.3389, 0.6699, 0.0002], ["Si", 0.3328, 0.1664, 0.9992], ["Si", 0.5033, 0.5027, 0.0004], ["Si", 0.6687, 0.8349, 0.0009], ["Si", 0.5028, 0.005, 0.0001], ["Si", 0.6696, 0.3338, 0.0011], ["Si", 0.835, 0.665, 0.9991], ["Si", 0.8351, 0.1646, 0.0], ["C", 0.1693, 0.6663, 0.0133], ["C", 0.3339, 0.9999, 0.013], ["C", 0.1688, 0.1702, 0.0137], ["C", 0.3374, 0.5036, 0.0145], ["C", 0.503, 0.8377, 0.0138], ["C", 0.5009, 0.3333, 0.0132], ["C", 0.6703, 0.6688, 0.0136], ["C", 0.8351, 1.0, 0.0144], ["C", 0.67, 0.1674, 0.0141], ["C", 0.8358, 0.501, 0.0146], ["C", 0.0041, 0.8349, 0.0116], ["C", 0.0021, 0.3338, 0.0125], ["Si", 0.1669, 0.6665, 0.0553], ["Si", 0.333, 0.9996, 0.0552], ["Si", 0.1671, 0.1675, 0.0554], ["Si", 0.3337, 0.5004, 0.0558], ["Si", 0.5003, 0.8342, 0.0556], ["Si", 0.4997, 0.3331, 0.0553], ["Si", 0.6675, 0.667, 0.0555], ["Si", 0.8336, 0.9999, 0.0558], ["Si", 0.6673, 0.1665, 0.0557], ["Si", 0.8338, 0.5003, 0.0558], ["Si", 0.0009, 0.8335, 0.0547], ["Si", 0.0002, 0.3333, 0.0552], ["C", 0.1667, 0.5, 0.0695], ["C", 0.3333, 0.8333, 0.0695], ["C", 0.1667, 1.0, 0.0695], ["C", 0.3333, 0.3333, 0.0695], ["C", 0.5, 0.6667, 0.0695], ["C", 0.5, 0.1667, 0.0695], ["C", 0.6667, 0.5, 0.0695], ["C", 0.8333, 0.8333, 0.0695], ["C", 0.6667, 1.0, 0.0695], ["C", 0.8333, 0.3333, 0.0695], ["C", 0.0, 0.6667, 0.0695], ["C", 0.0, 0.1667, 0.0695], ["Si", 0.1667, 0.5, 0.1113], ["Si", 0.3333, 0.8333, 0.1113], ["Si", 0.1667, 1.0, 0.1113], ["Si", 0.3333, 0.3333, 0.1113], ["Si", 0.5, 0.6667, 0.1113], ["Si", 0.5, 0.1667, 0.1113], ["Si", 0.6667, 0.5, 0.1113], ["Si", 0.8333, 0.8333, 0.1113], ["Si", 0.6667, 1.0, 0.1113], ["Si", 0.8333, 0.3333, 0.1113], ["Si", 0.0, 0.6667, 0.1113], ["Si", 0.0, 0.1667, 0.1113], ["C", 0.1667, 0.6667, 0.1253], ["C", 0.3333, 0.0, 0.1253], ["C", 0.1667, 0.1667, 0.1253], ["C", 0.3333, 0.5, 0.1253], ["C", 0.5, 0.8333, 0.1253], ["C", 0.5, 0.3333, 0.1253], ["C", 0.6667, 0.6667, 0.1253], ["C", 0.8333, 0.0, 0.1253], ["C", 0.6667, 0.1667, 0.1253], ["C", 0.8333, 0.5, 0.1253], ["C", 0.0, 0.8333, 0.1253], ["C", 0.0, 0.3333, 0.1253], ["Si", 0.1667, 0.6667, 0.167], ["Si", 0.3333, 0.0, 0.167], ["Si", 0.1667, 0.1667, 0.167], ["Si", 0.3333, 0.5, 0.167], ["Si", 0.5, 0.8333, 0.167], ["Si", 0.5, 0.3333, 0.167], ["Si", 0.6667, 0.6667, 0.167], ["Si", 0.8333, 0.0, 0.167], ["Si", 0.6667, 0.1667, 0.167], ["Si", 0.8333, 0.5, 0.167], ["Si", 0.0, 0.8333, 0.167], ["Si", 0.0, 0.3333, 0.167], ["C", 1.0, 0.5, 0.1808], ["C", 0.1667, 0.8333, 0.1808], ["C", 0.0, 0.0, 0.1808], ["C", 0.1667, 0.3333, 0.1808], ["C", 0.3333, 0.6667, 0.1808], ["C", 0.3333, 0.1667, 0.1808], ["C", 0.5, 0.5, 0.1808], ["C", 0.6667, 0.8333, 0.1808], ["C", 0.5, 1.0, 0.1808], ["C", 0.6667, 0.3333, 0.1808], ["C", 0.8333, 0.6667, 0.1808], ["C", 0.8333, 0.1667, 0.1808], ["Si", 1.0, 0.5, 0.2226], ["Si", 0.1667, 0.8333, 0.2226], ["Si", 0.0, 0.0, 0.2226], ["Si", 0.1667, 0.3333, 0.2226], ["Si", 0.3333, 0.6667, 0.2226], ["Si", 0.3333, 0.1667, 0.2226], ["Si", 0.5, 0.5, 0.2226], ["Si", 0.6667, 0.8333, 0.2226], ["Si", 0.5, 1.0, 0.2226], ["Si", 0.6667, 0.3333, 0.2226], ["Si", 0.8333, 0.6667, 0.2226], ["Si", 0.8333, 0.1667, 0.2226], ["C", 0.1667, 0.6667, 0.2366], ["C", 0.3333, 0.0, 0.2366], ["C", 0.1667, 0.1667, 0.2366], ["C", 0.3333, 0.5, 0.2366], ["C", 0.5, 0.8333, 0.2366], ["C", 0.5, 0.3333, 0.2366], ["C", 0.6667, 0.6667, 0.2366], ["C", 0.8333, 0.0, 0.2366], ["C", 0.6667, 0.1667, 0.2366], ["C", 0.8333, 0.5, 0.2366], ["C", 0.0, 0.8333, 0.2366], ["C", 0.0, 0.3333, 0.2366], ["H", 0.1667, 0.6667, 0.2602], ["H", 0.3333, 0.0, 0.2602], ["H", 0.1667, 0.1667, 0.2602], ["H", 0.3333, 0.5, 0.2602], ["H", 0.5, 0.8333, 0.2602], ["H", 0.5, 0.3333, 0.2602], ["H", 0.6667, 0.6667, 0.2602], ["H", 0.8333, 0.0, 0.2602], ["H", 0.6667, 0.1667, 0.2602], ["H", 0.8333, 0.5, 0.2602], ["H", 0.0, 0.8333, 0.2602], ["H", 0.0, 0.3333, 0.2602], ["O", 0.2784, 0.4696, 0.8698], ["Hf", 0.1973, 0.967, 0.8754], ["O", 0.8222, 0.174, 0.642], ["O", 0.1091, 0.5721, 0.8539], ["Hf", 0.7093, 0.5527, 0.7166], ["O", 0.7949, 0.9638, 0.8432], ["O", 0.6783, 0.3321, 0.9652], ["O", 0.9445, 0.0098, 0.7345], ["O", 0.7348, 0.3964, 0.7487], ["O", 0.0791, 0.0405, 0.8492], ["O", 0.5561, 0.6592, 0.9076], ["Hf", 0.89, 0.2168, 0.8145], ["O", 0.5861, 0.4839, 0.8585], ["O", 0.7732, 0.5827, 0.9057], ["O", 0.3513, 0.1859, 0.6434], ["Hf", 0.3554, 0.473, 0.759], ["O", 0.842, 0.6835, 0.6424], ["O", 0.359, 0.9381, 0.9111], ["O", 0.4935, 0.4874, 0.6421], ["Hf", 0.311, 0.6031, 0.8378], ["O", 0.7697, 0.9667, 0.6865], ["O", 0.8588, 0.7808, 0.8693], ["O", 0.0089, 0.7958, 0.7905], ["Ge", 0.7568, 0.9911, 0.9417], ["O", 0.0863, 0.4672, 0.7022], ["O", 0.1909, 0.0064, 0.73], ["Ge", 0.8189, 0.8556, 0.6663], ["Ge", 0.625, 0.9355, 0.8304], ["O", 0.6606, 0.0324, 0.9151], ["O", 0.4375, 0.1589, 0.7629], ["Hf", 0.6305, 0.0352, 0.6804], ["O", 0.2614, 0.7303, 0.8052], ["Ge", 0.5737, 0.3347, 0.7681], ["Hf", 0.0414, 0.6281, 0.7968], ["O", 0.1609, 0.7607, 0.6999], ["Ge", 0.2248, 0.764, 0.9287], ["O", 0.1792, 0.8193, 0.9614], ["O", 0.1866, 0.2827, 0.7557], ["O", 0.2305, 0.6084, 0.9153], ["Hf", 0.9523, 0.6289, 0.872], ["O", 0.3518, 0.6739, 0.9642], ["Hf", 0.9115, 0.394, 0.7307], ["O", 0.9927, 0.5025, 0.9632], ["Hf", 0.8253, 0.4827, 0.9403], ["O", 0.3457, 0.5128, 0.8021], ["O", 0.0864, 0.8096, 0.8451], ["Hf", 0.9566, 0.0685, 0.8781], ["O", 0.5869, 0.3729, 0.8052], ["O", 0.5019, 0.5138, 0.9646], ["O", 0.8662, 0.721, 0.7393], ["Ge", 0.4004, 0.8081, 0.7787], ["O", 0.9937, 0.503, 0.6429], ["O", 0.9616, 0.9821, 0.642], ["O", 0.4617, 0.8094, 0.694], ["Hf", 0.1672, 0.1776, 0.9393], ["Ge", 0.5058, 0.3357, 0.6583], ["Ge", 0.7365, 0.7264, 0.8998], ["O", 0.3466, 0.3482, 0.9154], ["O", 0.1115, 0.0396, 0.9042], ["Hf", 0.4811, 0.3288, 0.8879], ["O", 0.3432, 0.6493, 0.6426], ["O", 0.0016, 0.0256, 0.9637], ["O", 0.5054, 0.0128, 0.9636], ["Hf", 0.3877, 0.547, 0.9355], ["O", 0.3794, 0.6706, 0.7549], ["O", 0.374, 0.1515, 0.8669], ["Hf", 0.9336, 0.8661, 0.8219], ["O", 0.5228, 0.0041, 0.643], ["O", 0.8307, 0.1503, 0.9632], ["O", 0.141, 0.3278, 0.6434], ["Hf", 0.011, 0.6897, 0.6692], ["O", 0.0342, 0.231, 0.9096], ["O", 0.4798, 0.797, 0.8489], ["O", 0.5352, 0.3797, 0.6948], ["O", 0.9619, 0.4156, 0.8055], ["Ge", 0.3673, 0.0368, 0.7325], ["O", 0.1945, 0.3562, 0.963], ["O", 0.8204, 0.2396, 0.6978], ["O", 0.6699, 0.8395, 0.9642], ["Ge", 0.5277, 0.0732, 0.9272], ["O", 0.1557, 0.8188, 0.6407], ["Ge", 0.0069, 0.1464, 0.76], ["O", 0.679, 0.6843, 0.6885], ["O", 0.5775, 0.2447, 0.9127], ["O", 0.4992, 0.0835, 0.7063], ["O", 0.8552, 0.5628, 0.8308], ["O", 0.6824, 0.1213, 0.8261], ["Hf", 0.4776, 0.6479, 0.6737], ["O", 0.8207, 0.9174, 0.9124], ["O", 0.7201, 0.7067, 0.8128], ["O", 0.3151, 0.1588, 0.9632], ["Hf", 0.2642, 0.673, 0.7172], ["O", 0.6545, 0.8054, 0.6417], ["O", 0.0994, 0.7685, 0.9025], ["Hf", 0.0842, 0.4189, 0.8869], ["O", 0.3593, 0.5357, 0.7092], ["O", 0.964, 0.0765, 0.7967], ["Ge", 0.6782, 0.5366, 0.8251], ["O", 0.0693, 0.5773, 0.7547], ["O", 0.8319, 0.6458, 0.9632], ["Ge", 0.0025, 0.8863, 0.7261], ["O", 0.5747, 0.8906, 0.792], ["O", 0.9663, 0.847, 0.6876], ["O", 0.9239, 0.4613, 0.9001], ["O", 0.906, 0.237, 0.7602], ["O", 0.3396, 0.873, 0.7494], ["O", 0.8619, 0.5237, 0.6988], ["Hf", 0.9849, 0.3345, 0.666], ["O", 0.6556, 0.3365, 0.6417], ["O", 0.5389, 0.4686, 0.752], ["O", 0.9765, 0.2505, 0.8555]]}, "definitions": "The barrier for holes is the channel's valence edge less the insulator's, and that for electrons is the insulator's conduction edge less the channel's. By our own rule, the glass's valence edge passes over one filled level for every 20 anions, which in oxides usually puts it 0.2 to 0.7 eV under the highest, and with nitrogen can put it further. Its conduction edge passes over up to as many empty levels that are spread over fewer than ten atoms.", "run_times": ["r²SCAN and HSE06 on the channel's crystal (8 atoms): 8 s on 16 vCPUs (Intel Xeon).", "melt, quench and vibrations of the glass with PET-MAD, 6 runs (105 atoms): 2,201 to 2,334 s each on 4 vCPUs (AMD EPYC).", "r²SCAN relaxation of the glass in the DFT code, 6 runs (105 atoms): 218 to 777 s each on 16 vCPUs (AMD EPYC, Intel Xeon).", "levels of the glass in the DFT code, once with HSE06 and twice with dielectric-dependent PBE0, 6 runs (105 atoms): 454 to 1,635 s each on 16 vCPUs (AMD EPYC, Intel Xeon).", "melt and quench of the insulator on the channel with PET-MAD, 10 runs (279 atoms): 1,330 to 20,921 s each on 16 vCPUs (AMD EPYC).", "r²SCAN relaxation of the stack in the DFT code, 10 runs (375 atoms): 250 to 1,006 s each on 16 vCPUs (AMD EPYC, Intel Xeon)."]}